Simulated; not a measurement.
{"fragment": "SiHCl2", "formula": "SiHCl2", "covered_by": "CO*, 6 in the cell, or 5.7 a nm²", "face": "δ-Ni₂Si(100)", "about": "Part of a network of reactions for the thermal atomic layer deposition of Ni2Si on itself. The slab was cut from the crystal at rev-vdW-DF2's lattice (a = 5.016, b = 3.715, c = 7.040 Å), and is 6.9 Å thick, with its lowest 44% of atoms held and Ni outermost. In rev-vdW-DF2 it had the lowest surface energy, by only 1 to 3%, of 57 endings of 9 low-index faces that aren't polar, each in its smallest cell, at chemical potentials midway between those of the film's equilibria with its two neighbouring solids. In rev-vdW-DF2's tests of this slab with Cl, CO and an adatom, a finer k-mesh than the energies' moved an energy of adsorption by up to 0.007 eV (0.5%), a wider cell (where the site was the same) by 0.009 eV (0.7%), and more held layers by 0.07 eV (5.0%), where the percentages are of those energies' mean size. The film is taken to be this form of the crystal, though it may grow in another, or be amorphous.", "method": "Plane-wave PAW DFT in our DFT code. rev-vdW-DF2 made the structures and vibrations, from starts that learned potentials proposed, and r²SCAN+rVV10, optB88-vdW and RPBE are single points on those structures. optB88-vdW is close kin to rev-vdW-DF2, so their agreement shows little. RPBE has no dispersion, so it binds large fragments too weakly, to the slab and to each other. A star marks what is adsorbed. Energies are electronic, with no zero-point energy unless they say so. PET-MAD ran with D3 dispersion. The slab is Ni48Si24, with its lowest 32 atoms held, in a cell of 1.05 nm² by 22.5 Å, with a dipole correction. Its k-mesh is 2×2 shifted for structures and 3×3 for energies, which are extrapolated from a Gaussian smearing of 0.2 eV. Each energy had a search for lower electronic states. rev-vdW-DF2's also tested for a magnet, and the other methods have spin only where it found one. In a bond or a structure the slab's atoms are marked (s) and the layer's (l), and z is from the slab's highest atom under the layer alone. Atoms count as bonded within 1.22 times the sum of their covalent radii plus 0.1 Å, and hollows of different stacking aren't told apart. Wavenumbers are with the slab held still, so by the reduced mass the stretch of a bond to one of its atoms is too low, by up to about half where that atom is much the lighter. The layer is held still too, so the stretch of a heavy atom's bond to one of its light atoms can be several times too low. The layer's copies are spectators, and whatever the equation names is added to them. Every structure has that same count, which stay whole on the slab but are arranged anew, and its energy is taken against the layer alone, as its own search arranged it, which needn't be the lowest way. What is added can squeeze the spectators into the rest of a small cell, which can cost more than on a wide face at this coverage. Only a metal atom that is added, bare or in a complex, may bond to spectators, and not if one of its ligands is their like. Any other bond to one counts as another species, and so as another step. Whether such a layer would form, or last at a process's temperature, isn't tested here.", "the_layer_alone_in_rev-vdW-DF2": {"copies_by_their_bonds": {"C to 1 Ni": 6}}, "known_errors": ["Against 9 binding energies of H, O and small molecules on Ru, Rh and Ir, derived from measurements, the mean absolute error was 0.33 eV (29% of the mean size) in rev-vdW-DF2, 0.49 (43%) in r²SCAN+rVV10, 0.33 (29%) in optB88-vdW and 0.29 (25%) in RPBE. In rev-vdW-DF2, all of them were too strong. RPBE's error is mostly that of NH₃ and two alkanes, which it binds too weakly or not at all. In rev-vdW-DF2, 7 differences between them of over 0.2 eV (0.61 on average) were 25% off, and 100% had the right sign. So rev-vdW-DF2 missed our pass mark (0.2 eV and 25%, with differences under 50% off and 85% right in sign). Trends between faces are barely tested. No measured case had a halogen, a precursor or a large ligand, or was on Mo or a compound.", "That check is of clean faces. Among spectators only two values were checked, water's binding among O on Ru and CO's barrier to burning among O on Rh (with 0.44 of a layer, against the measured 0.5), and the mean absolute error was 0.18 eV (20% of the mean size) in rev-vdW-DF2, 0.33 (37%) in r²SCAN+rVV10, 0.18 (21%) in optB88-vdW and 0.27 (30%) in RPBE. These are too few for a pass.", "A lower arrangement may exist. A fragment that is no step's reactant has seldom had such a start.", "Of 161 random states and tops on covered faces, a search twice as long from another seed found one lower by over 0.1 eV for 29 (18%), by 1.12 eV at most, and only a higher one for 25. It found one for 1 of the 2 that had none.", "In 14 random cases with no spin in the narrower cells, VASP's r²SCAN+rVV10 gave the saddles' heights over their two ends within 0.008 eV of this program's on average (1.0% of their mean size), and 0.04 eV at worst."], "search": "The learned potential PET-MAD relaxed 64 starts, and then 32 changes to the lowest. Some were set aside, as it bonded to a spectator (7 starts). Another learned potential relaxed the lowest again. DFT relaxed 5 of the proposed structures.", "reaction": "2 HCl(g) + SiH4(g) → SiHCl2* + 2.5 H2(g)", "its_energy_eV": {"covered": {"rev-vdW-DF2": -2.76, "r²SCAN+rVV10": -3.0, "optB88-vdW": -2.84, "RPBE": -1.48, "range": "1.52 eV, 60% of their mean size (0.24 eV without RPBE)", "signs": "agree"}, "clean": {"rev-vdW-DF2": -3.38, "r²SCAN+rVV10": -3.76, "optB88-vdW": -3.24, "RPBE": -2.33}}, "rise_from_the_clean_face_eV": {"rev-vdW-DF2": 0.61, "r²SCAN+rVV10": 0.76, "optB88-vdW": 0.4, "RPBE": 0.85, "range": "0.45 eV, 69% of their mean size (0.36 eV without RPBE)", "signs": "agree"}, "in_rev-vdW-DF2": {"bonded": "Si to 2 Ni; Cl to 1 Ni", "bonded_on_the_clean_face": "Si to 3 Ni; H to 1 Ni; Cl to 1 Ni", "bonds_to_the_slab_Å": {"Si2–Ni(s)": [2.23, 2.57], "Cl4–Ni(s)": [2.28]}, "own_bonds_Å": {"Cl1–Si2": 2.08, "Si2–H3": 1.49, "Si2–Cl4": 2.21}, "bader_charge_e": 0.02, "bader_charges_e": {"Cl1": -0.72, "Si2": 1.98, "H3": -0.61, "Cl4": -0.64}, "work_function_eV": {"the_layer_alone": 5.7, "with_it": 5.69}, "wavenumbers_cm-1": "40 63 77 101 182 200 281 371 504 705 753 2178", "to_the_nearest_spectators_Å": ["H3–C(l) 2.64", "Cl1–C(l) 3.24", "Cl1–O(l) 3.69"], "structure_Å": "Cl1 0.00 0.00 2.73; Si2 -1.71 0.20 1.58; H3 -2.47 1.30 2.23; Cl4 -2.96 -1.49 2.27; Ni(s) -1.24 0.40 -0.59; Ni(s) -2.96 -1.41 -0.01; C(l) -3.85 3.36 1.33; C(l) 1.96 -2.17 1.33; O(l) 1.56 3.34 2.88"}, "run_times": ["a search for a fragment's layers with the learned potential PET-MAD (112 atoms): 4,357 s on 16 vCPUs (AMD EPYC).", "anneals by molecular dynamics, and relaxations with a learned potential, and not DFT (84 atoms): 110 s on one shared H100.", "relaxations with a learned potential, and not DFT, 2 runs (84 to 88 atoms): 2 s each on one shared H100.", "rev-vdW-DF2 relaxation of a slab in our DFT code, 10 runs (84 to 88 atoms): 111 to 516 s each on 16 vCPUs (AMD EPYC, Intel Xeon).", "rev-vdW-DF2 single point on a slab in our DFT code, with a search for lower electronic states, 4 runs (84 to 88 atoms): 34 to 544 s each on 16 vCPUs (AMD EPYC, Intel Xeon).", "a search for a fragment's poses with the learned potential PET-MAD (76 atoms): 260 s on 16 vCPUs (AMD EPYC).", "a search for a fragment's poses among spectators with the learned potential PET-MAD (88 atoms): 375 s on 16 vCPUs (AMD EPYC).", "r²SCAN+rVV10 single point on a slab in our DFT code, with a search for lower electronic states, 2 runs (84 to 88 atoms): 121 to 208 s each on 16 vCPUs (AMD EPYC).", "optB88-vdW single point on a slab in our DFT code, with a search for lower electronic states, 2 runs (84 to 88 atoms): 62 to 63 s each on 16 vCPUs (AMD EPYC).", "RPBE single point on a slab in our DFT code, with a search for lower electronic states, 2 runs (84 to 88 atoms): 42 to 109 s each on 16 vCPUs (AMD EPYC, Intel Xeon).", "rev-vdW-DF2 force constants of an adsorbate by finite differences in our DFT code (88 atoms): 286 s on 16 vCPUs (AMD EPYC)."]}